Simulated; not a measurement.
{"formula": "Fe2AsP", "space_group": "Pmc2_1", "property": "plasma frequency and Fermi velocity", "method": {"name": "r²SCAN", "program": "The DFT code and BoltzTraP2 26.3.1", "known_error": "In our tests on 28 metals, its plasma frequencies missed the measured ones by 13% in the median and were mostly too high, most of all in the magnets Fe and FeSn, at 1.7 and 2.6 times the measured."}, "notes": ["BoltzTraP2 interpolated the bands from 1397 irreducible k-points. The sums over the Fermi surface are at 300 K, without spin–orbit coupling. The plasma frequency is Drude's, unscreened. All electrons are taken to have one mean free path λ, which isn't calculated. Correlations that make electrons heavier are left out.", "These are the figures of the magnetic order that is given, and can change much with that order.", "The remaining notes are on the crystal's structure and ground state.", "r²SCAN puts the magnetic metals Cr, Fe and Co too low in energy beside many of their compounds, so one that has been made can seem unstable, most of all where that element is among its competing phases.", "r²SCAN can give a metal moments that are too large, or that the real one lacks, and can choose the wrong order."], "caution": "Some of these results are doubtful; see the notes after them.", "values": {"plasma_frequency_eV": 1.05, "rms_fermi_velocity_1e5_m_per_s": 2.38, "resistivity_times_mean_free_path_1e-16_ohm_m2": 118, "lowest_plasma_frequency_eV": 0.92, "highest_plasma_frequency_eV": 1.12, "resistivity_times_mean_free_path_along_best_axis_1e-16_ohm_m2": 94.3, "resistivity_times_mean_free_path_along_worst_axis_1e-16_ohm_m2": 164}, "structure": {"cell": {"a": 3.192, "b": 5.926, "c": 5.351}, "sites": [["Fe", "2a", 0, 0.0419, 0.0002], ["Fe", "2b", 0.5, 0.4442, 0], ["As", "2a", 0, 0.3214, 0.6936], ["P", "2b", 0.5, 0.1747, 0.2921]], "relaxed_in": "r²SCAN", "starting_structure": "a calculated one from the Materials Project"}, "ground_state": {"method": "r²SCAN", "program": "dft", "energy_above_hull_meV_per_atom": 50, "magnetic_order": "antiferromagnetic"}, "notes_on_the_results": {"notes": ["The plasma frequency is 1.12 eV along a, 1.10 along b and 0.92 along c, with a root mean square of 1.05. On their own k-mesh, these sums have 0.094 states per eV and atom at the Fermi level.", "The resistivity times λ is 94.3 × 10⁻¹⁶ Ω m² along a, 115 along b and 164 along c, with a harmonic mean of 118.", "In this method it has few carriers, whose number rests on a slight overlap of the bands, so these figures are only rough."]}, "run_times": {"this_property": ["r²SCAN single point with band energies, 6 runs (8 atoms, 896 k-points, spin-polarised): from 34 s (bands at 320 k-points) to 46 s (bands at 699 k-points) on 16 vCPUs (AMD EPYC), summing to 4.0 min.", "BoltzTraP2, band interpolation and Boltzmann transport, 3 runs (8 atoms, 8 bands): from 4 s (215 irreducible k-points) to 10 s (1,397 irreducible k-points) on 4 vCPUs (Intel Xeon), summing to 18 s.", "Together these used 66 vCPU-minutes."]}}